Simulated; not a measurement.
{"step": "SiH2N(C(CH3)(NCH3))(CH3)* → SiHN(C(CH3)(NCH3))(CH3)* + H*", "face": "Co(0001)", "about": "Part of a network of reactions for the thermal atomic layer deposition of Co on itself. The slab was cut from the crystal at rev-vdW-DF2's lattice (a = 2.478, c = 4.003 Å), and is 6.0 Å thick, with its lowest 50% of atoms held. It's a magnet in rev-vdW-DF2, with up to 1.7 μB on an atom, and the learned potentials that proposed its structures take no spin. In rev-vdW-DF2's tests of this slab with Cl, CO and an adatom, a finer k-mesh than the energies' moved an energy of adsorption by up to 0.02 eV (1.2%), a wider cell (where the site was the same) by 0.01 eV (0.7%), and more held layers by 0.02 eV (0.9%), where the percentages are of those energies' mean size. r²SCAN+rVV10 makes the clean slab a stronger magnet than rev-vdW-DF2 does (1.80 μB an atom against 1.67), and can stand apart on it: counted from CH₄ and H₂, it puts a C atom 0.67 eV higher, against at most 0.13 on the pure metals without spin.", "method": "Plane-wave PAW DFT in our DFT code. rev-vdW-DF2 made the structures and vibrations, from starts that learned potentials proposed, and r²SCAN+rVV10, optB88-vdW and RPBE are single points on those structures. optB88-vdW is close kin to rev-vdW-DF2, so their agreement shows little, and RPBE has no dispersion, so it binds large fragments too weakly. A star marks what is adsorbed. Each fragment is alone in its cell on a clean face, where a film that grows is crowded and rough. Energies are electronic, with no zero-point energy unless they say so. The slab is Co64, with its lowest 32 atoms held, in a cell of 0.85 nm² by 22.5 Å, with a dipole correction. Its k-mesh is 2×2 shifted for structures and 3×3 shifted for energies, which are extrapolated from a Gaussian smearing of 0.2 eV. Each energy had a search for lower electronic states. rev-vdW-DF2's also tested for a magnet, and the other methods have spin only where it found one. Wavenumbers are with the slab held still, so by the reduced mass the stretch of a bond to one of its atoms is too low, by up to about half where that atom is much the lighter. Reactants and products are each at their lowest found, and apart, from runs that aren't among those timed here. Atoms count as bonded within 1.22 times the sum of their covalent radii plus 0.1 Å, and hollows of different stacking aren't told apart.", "search": "The learned potential PET-MAD began 18 scans and 40 guesses with the bonds half made, and refined the lowest. DFT tried 1 of the lowest paths, and a lower one may exist. Moves between sites and conformers are taken to be faster than the step. One calculator jumped between all these structures, which is the likely cause of any warning on its trajectory's energy.", "known_errors": ["Against 15 barriers of small molecules on Ru, Rh, Ir and NiAl, derived from measurements (three are those of functionals that match molecular beams, one of them RPBE), the mean absolute error was 0.41 eV (46% of the mean size) in rev-vdW-DF2, 0.50 (55%) in r²SCAN+rVV10, 0.35 (39%) in optB88-vdW and 0.16 (18%) in RPBE. On average rev-vdW-DF2 put the 7 from the gas 0.56 eV (77%) too low, the 5 splittings on the surface 0.29 eV (31%) too low and the 3 recombinations 0.28 eV (22%) too high. In rev-vdW-DF2, 29 differences between them of over 0.2 eV (0.87 on average) were 58% off, and 86% had the right sign. So rev-vdW-DF2 missed our pass mark (0.2 eV and 25%, with differences under 50% off and 85% right in sign). RPBE met it. Trends between faces are barely tested. No measured case had a halogen, a precursor or a large ligand, or was on Mo or a silicide.", "A random 162 steps were searched again on PET-MAD alone, about three times as hard and from another seed. In rev-vdW-DF2 its top was over 0.1 eV lower (about 14% of a typical barrier) in 24, and that much higher in 11. Only 10 of the lower ones were converged saddles that lead to the products, and those were at most 0.5 eV lower.", "As a test of the program alone, VASP made r²SCAN+rVV10 single points on the same structures for 1099 steps of smaller fragments without spin. Its barriers differed from our DFT code's by a mean 0.004 eV (0.6% of their mean size), and by at most 0.03."], "outcome": "The top is a saddle that was converged on DFT's forces, with a negative curvature along its mode. DFT relaxations from its two sides gave the structures before and after it. Those could stop at 0.05 eV/Å, so either may be a shelf and no true minimum.", "top_above_the_reactants_eV": {"rev-vdW-DF2": 0.13, "r²SCAN+rVV10": 0.45, "optB88-vdW": 0.21, "RPBE": 0.57, "range": "0.44 eV, 129% of their mean size (0.32 eV without RPBE)"}, "reaction_energy_eV": {"rev-vdW-DF2": -0.16, "r²SCAN+rVV10": -0.06, "optB88-vdW": -0.14, "RPBE": -0.13, "range": "0.10 eV, 82% of their mean size (0.10 eV without RPBE)", "signs": "agree"}, "rates": {"about": "By transition-state theory, at kT/h over the highest in free energy of the top and the two sides, with no tunnelling, diffusion or count of equivalent paths. Where two fragments meet, a constant is per site, and is to be multiplied by both coverages. The adsorbate's atoms vibrate harmonically on a rigid slab, with imaginary modes and those under 50 cm⁻¹ raised to that, which understates the entropy of what is loosely bound.", "°C": [200, 300, 400], "forward": {"rev-vdW-DF2_zero_point_change_to_the_top_eV": -0.11, "rev-vdW-DF2_prefactor_over_the_top_at_300_°C_per_s": "2.1e+12", "log10_rate_constant_per_s": {"rev-vdW-DF2": [12.0, 12.1, 12.2], "r²SCAN+rVV10": [8.5, 9.3, 9.8], "optB88-vdW": [11.1, 11.4, 11.6], "RPBE": [7.3, 8.2, 8.9], "range": [4.7, 3.9, 3.3], "range_without_RPBE": [3.5, 2.8, 2.4]}}, "backward": {"rev-vdW-DF2_zero_point_change_to_the_top_eV": -0.08, "rev-vdW-DF2_prefactor_over_the_top_at_300_°C_per_s": "1.7e+12", "log10_rate_constant_per_s": {"rev-vdW-DF2": [10.0, 10.4, 10.8], "r²SCAN+rVV10": [7.6, 8.4, 9.1], "optB88-vdW": [9.3, 9.9, 10.3], "RPBE": [5.5, 6.8, 7.6], "range": [4.5, 3.6, 3.2], "range_without_RPBE": [2.4, 2.0, 1.7]}}}, "in_rev-vdW-DF2": {"apart": {"SiH2N(C(CH3)(NCH3))(CH3)*": "N to 1 Co (×2); Si to 3 Co; H to 1 Co", "SiHN(C(CH3)(NCH3))(CH3)*": "N to 1 Co (×2); Si to 3 Co", "H*": "H to 3 Co"}, "along_the_path": {"before": {"eV_against_the_top_on_the_structures_mesh": -0.04, "parting_Si16–H18_Å": 1.71, "bonded": "N to 2 Co; C to 1 Co; N to 1 Co; Si to 3 Co; H to 1 Co"}, "top": {"eV_against_the_top_on_the_structures_mesh": 0.0, "parting_Si16–H18_Å": 2.05, "bonded": "N to 2 Co; C to 1 Co; N to 1 Co; Si to 3 Co; H to 1 Co"}, "after": {"eV_against_the_top_on_the_structures_mesh": -0.14, "parting_Si16–H18_Å": 2.79, "bonded": "N to 2 Co; C to 1 Co; N to 1 Co; Si to 3 Co; H to 3 Co"}}, "at_the_top": {"bonds_to_the_slab_Å": {"N5–Co(s)": [1.96, 2.05], "C6–Co(s)": [1.99], "N11–Co(s)": [2.07], "Si16–Co(s)": [2.18, 2.28, 2.42], "H18–Co(s)": [1.54]}, "own_bonds_Å": {"C1–N5": 1.48, "N5–C6": 1.44, "C6–C7": 1.52, "C6–N11": 1.48, "N11–C12": 1.48, "N11–Si16": 1.83, "Si16–H17": 1.5}, "bader_charge_e": -0.38, "bader_charges_e": {"C1": 0.3, "N5": -1.02, "C6": 0.48, "C7": 0.02, "N11": -1.32, "C12": 0.29, "Si16": 1.65}, "work_function_eV": {"clean": 5.21, "with_it": 3.98}, "d_band_centre_of_the_bonded_atoms_when_clean_eV": -1.39, "moment_of_the_cell_μB": {"clean": 106.89, "with_it": 103.92}, "largest_move_of_a_slab_atom_Å": 0.14, "wavenumbers_cm-1": "513i 101 112 130 164 190 206 234 239 256 259 276 284 301 310 338 366 425 475 519 579 675 719 766 841 976 998 1017 1061 1066 1090 1100 1149 1160 1341 1379 1384 1406 1415 1419 1429 1432 1446 1713 2063 2896 2901 2905 2965 2975 2978 2982 2998 3020", "structure_Å": "C1 0.00 0.00 2.78; H2 -0.77 -0.06 3.56; H3 0.97 -0.27 3.22; H4 0.06 1.04 2.43; N5 -0.34 -0.87 1.63; C6 -0.55 -2.28 1.90; C7 0.32 -2.88 2.99; H8 1.38 -2.61 2.84; H9 0.26 -3.98 2.97; H10 0.01 -2.54 3.99; N11 -1.98 -2.64 2.04; C12 -2.76 -1.87 3.03; H13 -2.80 -0.81 2.75; H14 -2.33 -1.98 4.04; H15 -3.80 -2.25 3.04; Si16 -2.47 -4.38 1.76; H17 -2.71 -4.94 3.14; H18 -0.68 -5.31 1.36; Co(s) 1.02 -0.61 0.12; Co(s) -1.40 -0.46 0.04; Co(s) -0.12 -2.76 0.01; Co(s) -2.62 -2.65 0.07; Co(s) -3.88 -4.84 0.03; Co(s) -1.31 -4.94 0.00"}}, "run_times": ["a search for a fragment's poses with the learned potential PET-MAD (82 atoms): 844 s on 16 vCPUs (AMD EPYC).", "a search for a step's saddles with the learned potential PET-MAD (82 atoms): 596 s on 16 vCPUs (AMD EPYC).", "rev-vdW-DF2 search for a saddle and its ends in our DFT code, with the learned potential PET-MAD choosing the steps (82 atoms): 881 s on 16 vCPUs (AMD EPYC).", "rev-vdW-DF2 relaxation of a slab in our DFT code (64 atoms): 82 s on 16 vCPUs (Intel Xeon).", "rev-vdW-DF2 single point on a slab in our DFT code, with a search for lower electronic states, 3 runs (64 to 82 atoms): 138 to 294 s each on 16 vCPUs (AMD EPYC, Intel Xeon).", "r²SCAN+rVV10 single point on a slab in our DFT code, with a search for lower electronic states, 2 runs (64 to 82 atoms): 241 to 722 s each on 16 vCPUs (AMD EPYC, Intel Xeon).", "optB88-vdW single point on a slab in our DFT code, with a search for lower electronic states, 2 runs (64 to 82 atoms): 189 to 277 s each on 16 vCPUs (AMD EPYC, Intel Xeon).", "RPBE single point on a slab in our DFT code, with a search for lower electronic states, 2 runs (64 to 82 atoms): 118 to 124 s each on 16 vCPUs (AMD EPYC).", "rev-vdW-DF2 force constants of an adsorbate by finite differences in our DFT code, 3 runs (82 atoms): 744 to 2,243 s each on 16 vCPUs (AMD EPYC, Intel Xeon)."]}